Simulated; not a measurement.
{"formula": "Hf5FeRh4", "space_group": "P4/mmm", "property": "altermagnetism and spin splitting", "method": {"name": "r²SCAN", "program": "dft", "known_error": "Its classing of a given order agreed with a second analysis for all 137 antiferromagnets in our tests, so it is as sure as the calculated order and structure."}, "notes": ["The values leave out spin–orbit coupling.", "The remaining notes are on the crystal's structure and ground state.", "r²SCAN puts the magnetic metals Cr, Fe and Co too low in energy beside many of their compounds, so one that has been made can seem unstable, most of all where that element is among its competing phases.", "r²SCAN can give a metal moments that are too large, or that the real one lacks, and can choose the wrong order."], "caution": "The crystal's structure or ground state is in some doubt; see the notes after the results.", "values": {"is_altermagnet": false, "largest_spin_moment_within_a_sphere_μB": 1.76}, "structure": {"cell": {"a": 3.248, "c": 16.084}, "sites": [["Hf", "1a", 0, 0, 0], ["Hf", "2g", 0, 0, 0.2016], ["Hf", "2g", 0, 0, 0.4047], ["Fe", "1d", 0.5, 0.5, 0.5], ["Rh", "2h", 0.5, 0.5, 0.1001], ["Rh", "2h", 0.5, 0.5, 0.2984]], "relaxed_in": "r²SCAN", "starting_structure": "a calculated one from the Alexandria database"}, "ground_state": {"method": "r²SCAN", "program": "dft", "energy_above_hull_meV_per_atom": 49, "magnetic_order": "antiferromagnetic"}, "notes_on_the_results": {"notes": ["In the calculated order, spins are parallel out to 14.53 Å, and opposed in all of the Fe–Fe pairs at 16.08 Å and in none at 16.24 Å. The real crystal's pattern can be another.", "It isn't an altermagnet, since a translation takes one spin's atoms to the other's, which makes the two spins' bands the same at every k-point. None of the orders that were searched is one.", "The remaining notes are on the crystal's structure and ground state.", "Against the structure on which the magnetic orders were first compared, the lowest one's relaxation strains the crystal by up to 3.2% and shifts atoms by up to 0.07 Å."]}}